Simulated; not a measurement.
{"formula": "GdGaO3", "space_group": "R-3c", "property": "Mössbauer parameters", "of": {"nucleus": "155Gd"}, "method": {"name": "r²SCAN", "program": "dft", "known_error": "In our tests its isomer shifts missed 17 measured ones by 0.02 mm/s on average, of a range of 0.7."}, "notes": ["The parameters are for atoms at rest. Velocities are for the γ ray of 86.5 keV. The coupling is eQVzz, for the ground level's tabulated quadrupole moment Q of +1270 mb (Stone, IAEA, INDC(NDS)-0833, 2021).", "The isomer shift is against a source in SmPd₃, from the density at the nucleus by a straight line that is fitted to the measured shifts of 17 sites. Thirteen of those sites are in closely related silicides, and none is in an oxide. In our tests on three metals, Vzz was 0.4 to 1.6 times the measured one.", "Spin–orbit coupling is left out, which can move the gradients at and beside Gd. In our tests it moved some heavy elements' by next to nothing, and Bi's in Bi₂Se₃ by over half.", "The gradients are those of the magnetic state, whose order, uneven filling of the orbitals or slight distortion can give a site a gradient or an asymmetry that the structure's symmetry forbids.", "The remaining notes are on the crystal's structure and ground state.", "The gap in r²SCAN is typically 20 to 30% too narrow, by our tests.", "r²SCAN can choose the wrong magnetic order, or give one to a crystal that really has none."], "caution": "The crystal's structure or ground state is in some doubt; see the notes after the results.", "values": {"sites": {"Gd": {"isomer_shift_mm_per_s": 0.58, "quadrupole_coupling_mm_per_s": 9.27, "Vzz_1e21_V_per_m2": 21.1, "asymmetry": 0, "Vzz_axis": "along c"}}}, "structure": {"cell": {"a": 5.455, "c": 12.976}, "sites": [["Gd", "6a", 0, 0, 0.25], ["Ga", "6b", 0, 0, 0], ["O", "18e", 0.4154, 0, 0.25]], "relaxed_in": "r²SCAN", "starting_structure": "a calculated one from the Alexandria database"}, "ground_state": {"method": "r²SCAN", "program": "dft", "energy_above_hull_meV_per_atom": 63, "magnetic_order": "antiferromagnetic"}, "notes_on_the_results": {"notes": ["No hyperfine field is given, since in our tests at Eu and Gd its contact part was 3 to 8 times the whole measured field.", "The remaining notes are on the crystal's structure and ground state.", "Another structure of this formula, one from the Materials Project in space group Pnma, lies 38 meV per atom below the crystal."]}, "run_times": {"this_property": ["r²SCAN single point with electric field gradients (10 atoms, 7×7×7 k-mesh, spin-polarised): 45 s on 4 vCPUs (AMD EPYC)."]}}